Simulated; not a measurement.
{"formula": "Tl2Cu2SeS3", "space_group": "C2", "property": "plasma frequency and Fermi velocity", "method": {"name": "r²SCAN", "program": "The DFT code and BoltzTraP2 26.3.1", "known_error": "In our tests on 28 metals, its plasma frequencies missed the measured ones by 13% in the median and were mostly too high, most of all in the magnets Fe and FeSn, at 1.7 and 2.6 times the measured."}, "notes": ["The remaining notes are on the crystal's structure and ground state.", "r²SCAN puts Cu's and Ag's filled d levels too high, so such a compound's gap is typically 0.6 to 1.1 eV too narrow, and can close."], "caution": "Some of these results are doubtful; see the notes after them.", "structure": {"cell": {"a": 12.723, "b": 5.685, "c": 5.696, "beta": 116.31}, "sites": [["Tl", "4c", 0.1258, 0, 0.8721], ["Cu", "4c", 0.1322, 0.5177, 0.3973], ["Se", "2a", 0, 0.3089, 0], ["S", "2b", 0, 0.7097, 0.5], ["S", "4c", 0.2498, 0.2569, 0.7058]], "relaxed_in": "r²SCAN", "starting_structure": "a calculated one from the Open Quantum Materials Database"}, "values": {"plasma_frequency_eV": null, "rms_fermi_velocity_1e5_m_per_s": null, "resistivity_times_mean_free_path_1e-16_ohm_m2": null}, "ground_state": {"method": "r²SCAN", "program": "dft", "energy_above_hull_meV_per_atom": 17, "magnetic_order": "none"}, "notes_on_the_results": {"notes": ["BoltzTraP2 interpolated the bands from 6298 irreducible k-points. The sums over the Fermi surface are at 300 K, without spin–orbit coupling. The plasma frequency is Drude's, unscreened. All electrons are taken to have one mean free path λ, which isn't calculated. Correlations that make electrons heavier are left out. The figures below failed a check, so they are only a guide, and aren't given as values.", "The plasma frequency is 0.27 eV at 4° from c, 0.26 along b and 0.21 at 4° from the normal to the bc plane, with a root mean square of 0.24. The root-mean-square velocity is 2.15 × 10⁵ m/s. On their own k-mesh, these sums have 0.012 states per eV and atom at the Fermi level.", "The resistivity times λ is 1700 × 10⁻¹⁶ Ω m² at 2° from c, 1900 along b and 2600 at 2° from the normal to the bc plane, with a harmonic mean of 2000. A product of over 999 isn't given as a value, since it is only rough, and the k-mesh's noise can make it far too low.", "With under 0.02 states per eV and atom at the Fermi level the sums are unsure, since the k-meshes may miss or misjudge such small pockets of carriers. The valence and conduction bands overlap by next to nothing, if at all, so the number of carriers depends strongly on the temperature."]}, "run_times": {"this_property": ["r²SCAN single point with band energies, 13 runs (8 atoms, 240 k-points): from 22 s (bands at 112 k-points) to 1.7 min (bands at 1,574 k-points) on 16 vCPUs (Intel Xeon), summing to 12 min.", "BoltzTraP2, band interpolation and Boltzmann transport, 4 runs (8 atoms, 4 bands): from 2 s (112 irreducible k-points) to 17 s (2,130 irreducible k-points) on 4 vCPUs (Intel Xeon), summing to 25 s.", "BoltzTraP2, band interpolation and Boltzmann transport (8 atoms, 4 bands, 6,298 irreducible k-points): 1.7 min on 32 vCPUs (AMD EPYC).", "Together these used 4.0 vCPU-hours."]}}